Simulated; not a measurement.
{"formula": "C5H8CuO5", "space_group": "P2_1/c", "property": "band gap", "method": {"name": "HSE06, without phonons or spin–orbit coupling", "program": "dft", "known_error": "In our tests on nine magnetic oxides of copper, HSE06's gap was always wider than the measured one, by 1.4 eV on average."}, "notes": ["The least direct gap is taken within one spin.", "HSE06's band edges were sought on its k-mesh, at points where the ground state's bands lie at or near their edges, and where its own levels pointed to a narrower gap. So a place that symmetry doesn't fix is usually taken from those bands, and is only rough.", "Excitations within a partly filled d shell can absorb light far below this gap.", "Coordinates of k are in the reciprocal axes of the conventional cell.", "The remaining notes are on the crystal's structure and ground state.", "r²SCAN binds monovalent Cu in oxides too weakly against divalent Cu and the metal, by about 0.1 eV for each Cu atom in our test against measurement. So it makes Cu₂O unstable against CuO and Cu, though the real one is stable.", "r²SCAN+rVV10 can choose the wrong magnetic order, or give one to a crystal that really has none."], "caution": "The crystal's structure or ground state is in some doubt; see the notes after the results.", "structure": {"cell": {"a": 8.591, "b": 8.476, "c": 9.25, "beta": 105.35}, "sites": [["Cu", "4e", 0.1683, 0.1326, 0.3745], ["H", "4e", 0.1467, 0.5802, 0.0712], ["H", "4e", 0.1856, 0.0952, 0.6392], ["H", "4e", 0.192, 0.6382, 0.395], ["H", "4e", 0.3265, 0.732, 0.0183], ["H", "4e", 0.4003, 0.5924, 0.4589], ["H", "4e", 0.4133, 0.5136, 0.8592], ["H", "4e", 0.444, 0.7013, 0.787], ["H", "4e", 0.4709, 0.0322, 0.7723], ["C", "4e", 0.1267, 0.6272, 0.6742], ["C", "4e", 0.2451, 0.1187, 0.0938], ["C", "4e", 0.2719, 0.5581, 0.6261], ["C", "4e", 0.2982, 0.6447, 0.4904], ["C", "4e", 0.4235, 0.5766, 0.759], ["O", "4e", 0.0725, 0.5553, 0.7709], ["O", "4e", 0.0681, 0.7445, 0.1182], ["O", "4e", 0.2031, 0.0199, 0.5645], ["O", "4e", 0.2104, 0.2071, 0.1916], ["O", "4e", 0.2628, 0.1703, 0.9718]], "relaxed_in": "r²SCAN+rVV10", "starting_structure": "a measured one from the Crystallography Open Database"}, "values": {"band_gap_eV": 4.26, "gap_type": "between opposite spins", "valence_top_at": "zone-boundary point k = (0.5, 0.5, −0.5)", "conduction_bottom_at": "near k = (0.5, 0.25, 0)", "least_direct_gap_eV": 4.36, "least_direct_gap_at": "near k = (0.5, 0.25, 0)", "sizes_of_the_largest_moments_within_atomic_spheres_μB": {"Cu": 0.77}}, "ground_state": {"method": "r²SCAN+rVV10", "program": "dft", "energy_above_hull_meV_per_atom": 131, "band_gap_eV": 1.81, "magnetic_order": "ferromagnetic", "kind_of_order_is_decided_in_this_method": false}, "notes_on_the_results": {"notes": ["The valence top is in the majority spin, and the conduction bottom in the other.", "The remaining notes are on the crystal's structure and ground state.", "The magnetic order is undecided, since the lowest states are too close to rank with confidence."]}, "run_times": {"this_property": ["HSE06 single point with band energies (76 atoms, 12 k-points, bands at 8 k-points, spin-polarised): 76 s on 32 vCPUs (AMD EPYC)."]}}